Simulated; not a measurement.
{"property": "capture of carriers at a defect's level", "host": "wurtzite ZnO", "formula": "ZnO", "space_group": "P6_3mc", "defect": "Au on a site of Zn", "symbol": "Au_Zn", "level": "(+2/+1)", "series": ["Capture at the levels of Au_Zn in wurtzite ZnO", "Capture at the (+2/+1) level of Au_Zn in wurtzite ZnO, alone and with a neighbouring defect", "Capture at the (+2/+1) level of defects on a site of Zn in wurtzite ZnO", "Capture at the (+2/+1) level of Au on a cation's site, in several hosts"], "method": "Every value is calculated by DFT, and not measured, in our plane-wave PAW DFT code. Each is under its method's name: the screened hybrid HSE06; DD-r²SCAN, which is r²SCAN with a share of 1/ε∞ = 0.229 of unscreened exact exchange; the middle-range hybrid HISS; or plain r²SCAN, whose gap is too narrow. The cell has 140 sites, on r²SCAN's lattice, with one mean-value k-point and smooth cutoffs centred on 510 eV (HSE06 and HISS) and 540 eV (DD-r²SCAN and r²SCAN). Each charge's start came from a search of many sites, shapes and spins in r²SCAN and HSE06. HSE06 relaxed those starts. To find two states that a downhill path joins, one charge's structure is then given the other charge and relaxed. Each method relaxed both states at those spins, and followed each along the line through the minima, with closed shells kept unpolarised. Lower electronic states were searched for at both minima's structures, and not at the other points. The points take a looser SCF tolerance than the default, which moved a test's energy by under 0.2 meV. Where the carrier leaves its orbital on the defect, the difference of the two curves is extended as a straight line. Levels have Kumagai and Oba's correction (Phys. Rev. B 89, 195205), and count from that method's own band edges. The ions beyond the cell are added, as a second vibration that a point charge displaces, to the relaxation energies, Huang–Rhys factors, light, barriers and cross-sections. Cross-sections follow Alkauskas, Yan and Van de Walle (Phys. Rev. B 90, 075202), on each method's anharmonic curves. All take HSE06's electron–phonon coupling with the bands within 26 meV of the edge, uncorrected for the cell's charge, and a point charge's Sommerfeld factor at HSE06's harmonic mean mass. That analysis is by our own code. There is no spin–orbit coupling, dispersion term, vibrational entropy or narrowing of the gap by vibrations.", "lab_check": {"result": "This kind missed most of the marks that were set before it was compared with measurements. Only its levels passed. The figures are HSE06's, mostly for Si, Ge and GaN, and no gate oxide or silicon nitride was checked.", "levels": "Passed in HSE06 and DD-r²SCAN, and missed in the other two. 55 of 57 were found, and missed by 0.13 eV on average (10% of the gap), and by up to 0.67. DD-r²SCAN's missed by 0.13, HISS's by 0.18 and r²SCAN's by 0.28. Differences within a host missed by 0.14 eV, which is 90% of their mean size, though those over 0.2 eV had the right sign in 93% of pairs. The only three in oxides (Ga₂O₃ and ZnO) were all about 0.4 eV too shallow (34 to 71% of their depth). HSE06's gaps of GaN and AlN are 8% too narrow, and the other hybrids' 5 to 16% too wide. Oxides' gaps may be further off.", "relaxation_energies": "Missed. 20 were too large by 0.17 eV on average (53% of the measured mean), as an offset and not a factor, and the other hybrids' were larger still. In GaN about 0.07 eV of that comes from how the measured ones are defined. Changes within a host were good to 28%, and those over 0.1 eV had the right sign in 96% of pairs. Ten phonon energies were 37% too low, largely as they leave out the ions beyond the cell.", "light": "Missed. All 16 energies were too low, by 0.45 eV on average (17%; DD-r²SCAN's missed by 12% and HISS's by 11%) and by up to 1.3 in ZnO, though changes over 0.2 eV within a host all had the right sign. Ten widths in GaN were within 11% on average, but their order was unreliable.", "cross_sections": "Missed badly. 30 of 44 got a value. The 16 that release under three times their relaxation energy were off by a median factor of 10, and by up to 10⁵. The other 14 were off by a median factor of about 6,000, and by up to 10¹⁰ or more, nearly all too low, as were all 7 at attractive centres.", "barriers": "Missed. The cross-sections' own had a value for only 11, which missed by 0.02 eV on average, or as much as their size. Of the 16 classical barriers on the curves, 8 were under 0.1 eV, and the rest were 0.12 to 2.3 eV. So a high barrier or a small cross-section here doesn't show that the real capture is slow."}, "known_error": "A random sample, of 69 levels of 25 defects, was repeated in HSE06 in a cell about twice as large, at one k-point. In gaps over 2 eV the levels moved by 0.3% of the gap on average, the relaxation energies by 1.5% of their mean and the barriers by 5% of theirs. In narrower gaps those were 1.3%, 7% and 27%, the last mostly in a few cases. Cross-sections typically moved under twofold, but at worst by over 10⁵ (in Ge). By the later, fuller set of those repeats, about one in nine distances between the minima, and one in seven Huang–Rhys factors, moved by 10% or more. Searching 26 crossings in all coordinates changed their barriers by about 20% of their mean, and lowered 5 by over 0.1 eV. In a small cell, VASP's HSE06 repeated 172 sums of the two relaxation energies to 0.3% of their mean in the wider gaps, and to 0.5% in the narrower. In one more it ended in another electronic state, and was 55% higher. A barrier that rests on an extended curve is rough. Searching 47 defects again, with three times the random moves, found a state that was over 0.1 eV lower at 5 of their 154 stable charges (3%), all in oxides.", "definitions": "Q is the mass-weighted distance along the straight line from the higher charge's minimum (x = 0) to the lower's (x = 1). A charge's relaxation energy is its energy at the other's structure above its own minimum. Its phonon energy is from the cell's curvature along Q about that minimum, and its Huang–Rhys factor counts the phonons in its relaxation. A barrier on the curves is the least classical energy at which the two states meet, with the carrier at its band's edge. Tunnelling or a crossing off the line can make a real activation energy far lower, and a repulsive centre's field adds to it. Marcus's is (released − λ)²/4λ, for the mean relaxation energy λ, where the two are within twofold. A capture is inverted if it releases more than the final charge's relaxation energy. Light's energies are vertical ones, between the level and that band's edge. They're given where they lie in the gap and both charges keep the carrier on the defect, and don't show that it glows. A width is at half height, for a Gaussian. It takes one vibration along the line for all those in the cell, and so is narrower than they would give wherever soft and stiff ones both take part. A cross-section is for direct capture by many phonons alone, into one final structure, and is the coefficient over √(3kT/m), with the density-of-states mass. It leaves out capture through excited or hydrogen-like states, other vibrations, Auger capture and light, so a real one can be far larger. The carrier is taken to be in its band, though many oxides trap holes by themselves. A host's atom between the sites, with an empty site beside it, has sometimes just swung aside by about 1 Å, with its bonds whole. A small v is a vacancy.", "notes_with_values_in_HSE06_unless_they_name_another_method": ["Some of these results are doubtful; see the notes after them."], "band_gap_eV": {"HSE06": 2.54, "DD-r²SCAN": 3.35, "HISS": 3.46, "r²SCAN": 1.26}, "level_above_valence_band_eV": {"HSE06": 0.09, "DD-r²SCAN": 0.49, "HISS": 0.43, "r²SCAN": -0.41}, "distance_between_the_minima_u½Å": {"HSE06": 2.27, "DD-r²SCAN": 2.25, "HISS": 2.33, "r²SCAN": 1.35}, "longest_move_of_an_atom_Å": {"HSE06": 0.12, "DD-r²SCAN": 0.15, "HISS": 0.17, "r²SCAN": 0.07}, "part_of_each_relaxation_energy_from_ions_beyond_the_cell_eV": 0.21, "states": [{"charge": 2, "net_spin_μB": 1, "structure_in_HSE06": "One Au lies 0.42 Å from a 4-fold site of Zn, with 5 O at 2.00 to 2.31 Å. Of the host's other atoms, these have drawn apart: O–Zn from 1.98 to 3.37 Å.", "relaxation_is_a_rough_one_from_an_extended_curve_in": "r²SCAN", "relaxation_energy_eV": {"HSE06": 0.58, "DD-r²SCAN": 0.64, "HISS": 0.72, "r²SCAN": 0.26}, "phonon_energy_meV": {"HSE06": 25, "DD-r²SCAN": 26, "HISS": 27, "r²SCAN": 14}, "Huang_Rhys_factor": {"HSE06": 18.0, "DD-r²SCAN": 19.0, "HISS": 22.0, "r²SCAN": 7.0}}, {"charge": 1, "net_spin_μB": 0, "structure_in_HSE06": "One Au lies 0.48 Å from a 4-fold site of Zn, with 5 O at 2.02 to 2.51 Å. Of the host's other atoms, these have drawn apart: O–Zn from 1.98 to 3.36 Å.", "relaxation_energy_eV": {"HSE06": 0.67, "DD-r²SCAN": 0.72, "HISS": 0.84, "r²SCAN": 0.31}, "phonon_energy_meV": {"HSE06": 28, "DD-r²SCAN": 31, "HISS": 33, "r²SCAN": 21}, "Huang_Rhys_factor": {"HSE06": 20.0, "DD-r²SCAN": 20.0, "HISS": 22.0, "r²SCAN": 7.6}}], "electron_capture": {"reaction": "Au_Zn(+2) + e⁻ → Au_Zn(+1)", "centre": "attractive", "energy_released_eV": {"HSE06": 2.45, "DD-r²SCAN": 2.86, "HISS": 3.03, "r²SCAN": 1.66}, "barrier_rests_on_an_extended_curve_in": "r²SCAN", "Marcus's_barrier_eV": {"HSE06": 1.35, "DD-r²SCAN": 1.75, "HISS": 1.64, "r²SCAN": 1.67}, "emitted_light_eV": {"HSE06": 1.78, "DD-r²SCAN": 2.14, "HISS": 2.2}, "its_width_at_0_K_eV": {"HSE06": 0.39, "DD-r²SCAN": 0.41, "HISS": 0.44}, "doubts_on_the_cross_section": "In HSE06 the capture releases over three times its relaxation energy, where one vibration gives far too little, and other routes usually take over. An attractive centre often captures much faster through its hydrogen-like states.", "direct_multiphonon_cross_section_at_300_K_cm²": {"HSE06": "under 1e-24", "DD-r²SCAN": "under 1e-24", "HISS": "under 1e-24", "r²SCAN": 5.6e-23}, "in_HSE06": {"coupling_eV_per_u½Å": 0.007, "coupling_taken_at": "Au_Zn(+1)", "Sommerfeld_factor_at_300_K": 18.0}}, "hole_capture": {"reaction": "Au_Zn(+1) + h⁺ → Au_Zn(+2)", "centre": "repulsive", "energy_released_eV": {"HSE06": 0.09, "DD-r²SCAN": 0.49, "HISS": 0.43, "r²SCAN": -0.41}, "barrier_on_the_curves_eV": {"DD-r²SCAN": 0.01, "HISS": 0.03}, "Marcus's_barrier_eV": {"HSE06": 0.11, "DD-r²SCAN": 0.01, "HISS": 0.04, "r²SCAN": 0.42}, "absorbed_light_that_frees_the_carrier_eV": {"HSE06": 0.76, "DD-r²SCAN": 1.21, "HISS": 1.26}, "direct_multiphonon_cross_section_at_300_K_cm²": {"HSE06": 1.7e-19, "DD-r²SCAN": 1.4e-17, "HISS": 5.6e-18}, "its_range_among_the_hybrids_in_decades": 1.9, "in_HSE06": {"coupling_eV_per_u½Å": 0.028, "coupling_taken_at": "Au_Zn(+2)", "Sommerfeld_factor_at_300_K": 0.0015, "coefficient_at_300_K_cm³_per_s": 1.6e-12, "cross_section_cm²": {"150 K": 2.6e-21, "450 K": 1.2e-18}, "its_activation_energy_near_300_K_eV": 0.14}}, "agreement_between_methods": {"the_level_lies": {"in the gap's lower half": "HSE06, DD-r²SCAN and HISS", "outside the gap": "r²SCAN"}, "the_lower_barrier_on_the_curves_is": {"the hole's": "HSE06, DD-r²SCAN, HISS and r²SCAN"}, "the_electron's_capture_is": {"inverted": "HSE06, DD-r²SCAN, HISS and r²SCAN"}, "the_hole's_capture_is": {"not inverted": "HSE06, DD-r²SCAN, HISS and r²SCAN"}, "range_of_λ_among_the_hybrids_as_percent_of_its_mean": 22}, "atoms_in_HSE06": {"orbital_that_takes_the_carrier": "By Löwdin's projections at x = 0.5 and one k-point, which can make like atoms differ, it has 52% on O5 (mostly p) and 17% on Au1 (mostly d), and 3% on the half of the atoms that is furthest from the defect.", "bonds_and_near_distances_that_change_most_Å_from_+2_to_+1": ["O5–Au1 2.309 → 2.511", "Zn1–O5 2.024 → 1.912", "O5–Zn2 2.007 → 1.905", "Zn3–O5 2.007 → 1.905", "O3–Zn1 2.054 → 2.102", "Zn3–O7 1.943 → 1.978"], "columns": "atom | place at x = 0, in Å from the defect's middle | move to x = 1, in Å | moments at x = 0 and 1, in μB | Bader charges likewise", "nearest_atoms": ["Au1 | 0.00 0.00 0.00 | 0.00 -0.09 0.01 | 0.22 0.00 | 1.28 1.17", "O1 | 1.90 -0.61 -0.21 | 0.03 -0.05 0.00 | 0.04 0.00 | -1.12 -1.15", "O2 | -1.90 -0.61 -0.21 | -0.03 -0.05 0.00 | 0.05 0.00 | -1.12 -1.15", "O3 | 0.00 0.13 -2.01 | 0.00 -0.03 0.01 | 0.01 0.00 | -1.12 -1.14", "O4 | 0.00 0.15 2.02 | 0.00 -0.03 0.02 | 0.01 0.00 | -1.13 -1.15", "O5 | 0.00 2.30 -0.25 | 0.00 0.11 0.00 | 0.53 0.00 | -0.96 -1.29", "Zn1 | 0.00 2.17 -2.27 | 0.00 0.03 0.12 | 0.01 0.00 | 1.32 1.31", "Zn2 | 1.72 3.12 0.36 | -0.06 0.01 -0.02 | 0.02 0.00 | 1.32 1.31", "Zn3 | -1.72 3.12 0.36 | 0.07 0.01 -0.02 | 0.02 0.00 | 1.32 1.31", "O6 | 1.61 4.94 -0.32 | 0.03 0.06 0.01 | 0.03 0.00 | -1.29 -1.30", "O7 | -1.61 4.94 -0.32 | -0.03 0.06 0.01 | 0.03 0.00 | -1.29 -1.30"]}, "curves_in_HSE06": {"columns": "x | Q in u½Å | the cell's energy in eV above its own minimum, of Au_Zn(+2) | of Au_Zn(+1). Brackets mark a point that the curve leaves out, as one charge's electrons are changing their state there or before it, and a dash one that wasn't obtained.", "points": ["-2.36 | -5.37 | 2.643 | (5.288)", "-1.80 | -4.08 | 1.430 | 3.625", "-1.21 | -2.75 | 0.617 | 2.241", "-0.60 | -1.37 | 0.146 | 1.173", "0.00 | 0.00 | 0.000 | 0.461", "0.25 | 0.57 | 0.024 | 0.261", "0.50 | 1.14 | 0.096 | 0.117", "0.75 | 1.70 | 0.212 | 0.030", "1.00 | 2.27 | 0.367 | 0.000", "1.55 | 3.51 | (0.725) | 0.146", "2.10 | 4.77 | – | 0.614", "2.64 | 5.99 | – | 1.417", "3.18 | 7.23 | – | 2.620"]}, "host_crystal": {"primitive_cell_Å": ["3.2354 0.0000 0.0000", "-1.6177 2.8020 0.0000", "0.0000 0.0000 5.2115"], "supercell_matrix": [[2, 4, -1], [1, -3, -1], [-4, -3, -1]], "nearest_image_Å": 12.4, "means_over_directions_in_r²SCAN": {"optical_permittivity": 4.36, "static_permittivity": 9.08, "mean_longitudinal_optical_phonon_meV": 70}, "masses_of_one_band_and_valley_in_HSE06": {"electron": {"density_of_states": 0.25, "harmonic_mean": 0.25}, "hole": {"density_of_states": 1.7, "harmonic_mean": 0.7}}}, "notes_on_the_results": {"notes_with_values_in_HSE06_unless_they_name_another_method": ["In r²SCAN the level lies outside the gap, so one of the two charges would give up its carrier to a band.", "In r²SCAN part of the carrier's orbital lies far from the defect's middle, so its values may depend on the cell's size."]}, "run_times": ["HSE06 relaxation and search for lower electronic states in our DFT code, 3 runs (140 atoms): 19 to 34 s each on one H100.", "HSE06 in our DFT code: both charges' relaxations, the points of both curves, and the searches for lower electronic states (140 atoms): 160 s on one H100.", "HSE06 relaxation of the perfect supercell, and band edges in the primitive cell, in our DFT code (140 atoms): 13 s on one H200.", "HSE06 electron–phonon couplings with the band edges in our DFT code (140 atoms): 124 s on one H100.", "DD-r²SCAN in our DFT code: both charges' relaxations, the points of both curves, and the searches for lower electronic states (140 atoms): 199 s on one H100.", "DD-r²SCAN relaxation of the perfect supercell, and band edges in the primitive cell, in our DFT code (140 atoms): 17 s on one H200.", "HISS in our DFT code: both charges' relaxations, the points of both curves, and the searches for lower electronic states (140 atoms): 225 s on one H100.", "HISS relaxation of the perfect supercell, and band edges in the primitive cell, in our DFT code (140 atoms): 26 s on one H200.", "r²SCAN in our DFT code: both charges' relaxations, the points of both curves, and the searches for lower electronic states (140 atoms): 813 s on 32 vCPUs (AMD EPYC 9755).", "r²SCAN relaxation of the perfect supercell, and band edges in the primitive cell, in our DFT code (140 atoms): 12 s on 32 vCPUs (AMD EPYC)."]}